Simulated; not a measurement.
{"step": "Rh(CH2CHCH2)(CO)2* → Rh(CH2CHCH)(CO)2* + H*", "covered_by": "Cl*, 12 in the cell, or 7.6 a nm²", "face": "MnP-type RhSi(011)", "about": "Part of a network of reactions for the thermal atomic layer deposition of RhSi on itself. The slab was cut from the crystal at rev-vdW-DF2's lattice (a = 5.570, b = 3.107, c = 6.393 Å), and is 7.0 Å thick, with its lowest 50% of atoms held and Si outermost. In rev-vdW-DF2 it had the lowest surface energy of 38 endings of 9 low-index faces that aren't polar, each in its smallest cell, at chemical potentials midway between those of the film's equilibria with its two neighbouring solids. In rev-vdW-DF2's tests of this slab with Cl, CO and an adatom, a finer k-mesh than the energies' moved an energy of adsorption by up to 0.02 eV (1.2%), and more held layers by 0.05 eV (3.8%), where the percentages are of those energies' mean size. The film is taken to be this form of the crystal, though it may grow in another, or be amorphous.", "method": "Plane-wave PAW DFT in our DFT code. rev-vdW-DF2 made the structures and vibrations, from starts that learned potentials proposed, and r²SCAN+rVV10, optB88-vdW and RPBE are single points on those structures. optB88-vdW is close kin to rev-vdW-DF2, so their agreement shows little. RPBE has no dispersion, so it binds large fragments too weakly, to the slab and to each other. A star marks what is adsorbed. Energies are electronic, with no zero-point energy unless they say so. PET-MAD ran with D3 dispersion. The slab is Rh48Si48, with its lowest 48 atoms held, in a cell of 1.58 nm² by 25 Å, with a dipole correction. Its k-mesh is 2×2 shifted for structures and 2×2 shifted for energies, which are extrapolated from a Gaussian smearing of 0.2 eV. Each energy had a search for lower electronic states. rev-vdW-DF2's also tested for a magnet, and the other methods have spin only where it found one. In a bond or a structure the slab's atoms are marked (s) and the layer's (l), and z is from the slab's highest atom under the layer alone. Atoms count as bonded within 1.22 times the sum of their covalent radii plus 0.1 Å, and hollows of different stacking aren't told apart. Wavenumbers are with the slab held still, so by the reduced mass the stretch of a bond to one of its atoms is too low, by up to about half where that atom is much the lighter. The layer is held still too, so the stretch of a heavy atom's bond to one of its light atoms can be several times too low. The layer's copies are spectators, and whatever the equation names is added to them. Every structure has that same count, which stay whole on the slab but are arranged anew, and its energy is taken against the layer alone, as its own search arranged it, which needn't be the lowest way. What is added can squeeze the spectators into the rest of a small cell, which can cost more than on a wide face at this coverage. Only a metal atom that is added, bare or in a complex, may bond to spectators, and not if one of its ligands is their like. Any other bond to one counts as another species, and so as another step. Whether such a layer would form, or last at a process's temperature, isn't tested here. Each reactant and product is at its lowest found, in a cell of its own with the whole layer. But Rh(CH2CHCH2)(CO)2* was sought by landing the free molecule, so a lower form may lie behind a barrier. A path may pass through such a form, and the values still count from the given one.", "the_layer_alone_in_rev-vdW-DF2": {"copies_by_their_bonds": {"Cl to 1 Si": 8, "Cl to 2 Rh": 4}}, "search": "The learned potential PET-MAD began 18 scans and 40 guesses with the bonds half made, tried tops in 64 further arrangements of the spectators, and refined the lowest. DFT tried 3 of its lowest paths, and a lower one may exist. Moves between sites, of the spectators too, are taken to be faster than the step.", "known_errors": ["Against 15 barriers of small molecules on Ru, Rh, Ir and NiAl, derived from measurements (three are those of functionals that match molecular beams, one of them RPBE), the mean absolute error was 0.41 eV (46% of the mean size) in rev-vdW-DF2, 0.50 (55%) in r²SCAN+rVV10, 0.35 (39%) in optB88-vdW and 0.16 (18%) in RPBE. On average rev-vdW-DF2 put the 7 from the gas 0.56 eV (77%) too low, the 5 splittings on the surface 0.29 eV (31%) too low and the 3 recombinations 0.28 eV (22%) too high. In rev-vdW-DF2, 29 differences between them of over 0.2 eV (0.87 on average) were 58% off, and 86% had the right sign. So rev-vdW-DF2 missed our pass mark (0.2 eV and 25%, with differences under 50% off and 85% right in sign). RPBE met it. Trends between faces are barely tested. No measured case had a halogen, a precursor or a large ligand, or was on Mo or a silicide.", "In all 26 whole reactions that were checked against tabulated enthalpies (of metal halides, carbonyls and RuO₄), all four methods put the way from the gaseous precursor to the film too far uphill, by a mean 1.6 to 1.9 eV a molecule (47% to 57% of the mean size). Their spread doesn't show this error, and how it's shared among the steps is unknown.", "That check is of clean faces. Among spectators only two values were checked, water's binding among O on Ru and CO's barrier to burning among O on Rh (with 0.44 of a layer, against the measured 0.5), and the mean absolute error was 0.18 eV (20% of the mean size) in rev-vdW-DF2, 0.33 (37%) in r²SCAN+rVV10, 0.18 (21%) in optB88-vdW and 0.27 (30%) in RPBE. These are too few for a pass.", "A lower arrangement may exist. A fragment that is no step's reactant has seldom had such a start.", "Of 161 random states and tops on covered faces, a search twice as long from another seed found one lower by over 0.1 eV for 29 (18%), by 1.12 eV at most, and only a higher one for 25. It found one for 1 of the 2 that had none.", "In 14 random cases with no spin in the narrower cells, VASP's r²SCAN+rVV10 gave the saddles' heights over their two ends within 0.008 eV of this program's on average (1.0% of their mean size), and 0.04 eV at worst."], "outcome": "The top is a saddle that was converged on DFT's forces, with a negative curvature along its mode. DFT relaxations from its two sides gave the structures before and after it. Those could stop at 0.05 eV/Å, so either may be a shelf and no true minimum.", "top_above_the_reactants_eV": {"covered": {"rev-vdW-DF2": 1.09, "r²SCAN+rVV10": 1.1, "optB88-vdW": 1.09, "RPBE": 0.82, "range": "0.28 eV, 27% of their mean size (0.01 eV without RPBE)"}}, "top_above_the_free_molecule_eV": {"covered": {"rev-vdW-DF2": -0.15, "r²SCAN+rVV10": -0.37, "optB88-vdW": 0.01, "RPBE": 2.87, "range": "3.24 eV, 381% of their mean size (0.38 eV without RPBE)", "signs": "differ, but only by RPBE's"}}, "entrance": {"about": "A rough estimate of what it costs to get through the layer. PET-MAD pressed the molecule through the layer onto the slab and lifted it off in several ways, and DFT relaxed only the highest point of the lowest one or two, with the height of its centre held and springs that keep its bonds from stretching far, which can raise it. A point whose layer then moved by over 0.8 Å is passed over, so the easiest way in may be lower. It lay 2.0 Å from the slab. That is no saddle, it includes any rearranging of the layer, and the factor has no entropy. The layer moved by up to 0.8 Å in that relaxation, so a point further in may lie higher.", "above_the_free_molecule_eV": {"rev-vdW-DF2": 0.31, "r²SCAN+rVV10": 0.25, "optB88-vdW": 0.18, "RPBE": 2.24, "range": "2.06 eV, 277% of their mean size (0.13 eV without RPBE)", "signs": "agree"}, "°C": [200, 300, 400], "log10_Boltzmann_factor": {"rev-vdW-DF2": [-3.3, -2.7, -2.3], "r²SCAN+rVV10": [-2.7, -2.2, -1.9], "optB88-vdW": [-1.9, -1.6, -1.3], "RPBE": [-23.9, -19.7, -16.8], "range": [22.0, 18.1, 15.5], "range_without_RPBE": [1.4, 1.1, 1.0]}}, "rates": {"about": "By transition-state theory, at kT/h over the highest in free energy of the top and the two sides, with no tunnelling, diffusion or count of equivalent paths. Where two fragments meet, a constant is per site, and is to be multiplied by both coverages. The adsorbate's atoms vibrate harmonically on a rigid slab, with imaginary modes and those under 50 cm⁻¹ raised to that, which understates the entropy of what is loosely bound. They leave out the layer's own vibrations and the entropy of its arrangements. The products apart have no energy here, so no rise to them is counted.", "°C": [200, 300, 400], "forward": {"rev-vdW-DF2_zero_point_change_to_the_top_eV": -0.21, "rev-vdW-DF2_prefactor_over_the_top_at_300_°C_per_s": "6.1e+13", "log10_rate_constant_per_s": {"rev-vdW-DF2": [4.4, 6.1, 7.3], "r²SCAN+rVV10": [4.3, 6.0, 7.2], "optB88-vdW": [4.4, 6.1, 7.3], "RPBE": [7.3, 8.5, 9.4], "range": [3.0, 2.5, 2.2], "range_without_RPBE": [0.1, 0.1, 0.1]}}, "from_the_gas": {"about": "Of an ideal gas that is trapped at every collision, and then either leaves or takes this step, on 15 sites a nm². It assumes a free way to where the path begins, which may be a ready hole in the layer, so the real chance may be orders of magnitude lower, as by the entrance's factor.", "collisions_per_site_and_s_at_10_Pa": [5700.0, 5200.0, 4800.0], "log10_chance_per_collision_if_the_way_in_is_free": {"rev-vdW-DF2": [-4.1, -4.5, -4.7], "r²SCAN+rVV10": [-1.7, -2.5, -3.0], "optB88-vdW": [-5.8, -5.8, -5.9], "RPBE": [-36.3, -31.0, -27.3], "range": [34.6, 28.5, 24.3], "range_without_RPBE": [4.1, 3.3, 2.9]}}}, "in_rev-vdW-DF2": {"apart": {"Rh(CH2CHCH2)(CO)2*": "Rh to 4 Rh and 2 Si; C to 1 Si; C to 1 Rh (×2)"}, "along_the_path": {"before": {"eV_against_the_top_on_the_structures_mesh": -0.93, "parting_C7–H8_Å": 1.09, "bonded": "Rh to 2 Rh and 1 Si; C to 1 Si; C to 1 Rh"}, "top": {"eV_against_the_top_on_the_structures_mesh": 0.0, "parting_C7–H8_Å": 1.57, "bonded": "Rh to 2 Rh and 1 Si; C to 1 Si; H to 1 Rh; C to 1 Rh"}, "after": {"eV_against_the_top_on_the_structures_mesh": -0.2, "parting_C7–H8_Å": 2.35, "bonded": "Rh to 2 Rh and 1 Si; C to 1 Si; H to 1 Rh; C to 1 Rh"}}, "at_the_top": {"bonds_to_the_slab_Å": {"Rh1–Si(s)": [2.37], "Rh1–Rh(s)": [2.77, 2.8], "C2–Si(s)": [1.94], "H8–Rh(s)": [1.89], "C12–Rh(s)": [2.02]}, "own_bonds_Å": {"C2–C5": 1.47, "Rh1–C7": 2.07, "C5–C7": 1.35, "Rh1–H8": 1.89, "Rh1–C10": 1.88, "C10–O11": 1.15, "Rh1–C12": 2.08, "C12–O13": 1.17}, "bader_charge_e": -0.66, "bader_charges_e": {"Rh1": 0.2, "C2": -0.6, "C5": 0.01, "C7": -0.25, "C10": 1.03, "O11": -1.08, "C12": 0.86, "O13": -1.07}, "work_function_eV": {"the_layer_alone": 6.03, "with_it": 5.66}, "wavenumbers_cm-1": "761i 54 63 101 116 143 158 165 195 232 254 358 375 393 417 439 450 463 477 505 568 651 758 797 910 986 1056 1068 1084 1173 1263 1392 1537 1883 2036 2948 3029 3037 3050", "to_the_nearest_spectators_Å": ["H4–Cl(l) 2.60", "H3–Cl(l) 2.74", "H4–Cl(l) 2.88"]}}, "notes": ["In RPBE the reactant lies above the free molecule at this structure, so barriers and rates from that state mean little there."], "run_times": ["a search for a fragment's layers with the learned potential PET-MAD (116 atoms): 2,883 s on 16 vCPUs (AMD EPYC).", "anneals by molecular dynamics, and relaxations with a learned potential, and not DFT (108 atoms): 26 s on one shared H100.", "relaxations with a learned potential, and not DFT (108 atoms): 1 s on one shared H100.", "rev-vdW-DF2 relaxation of a slab in our DFT code, 5 runs (108 atoms): 94 to 175 s each on 16 vCPUs (AMD EPYC, Intel Xeon).", "rev-vdW-DF2 single point on a slab in our DFT code, with a search for lower electronic states, 4 runs (108 to 121 atoms): 34 to 727 s each on 16 vCPUs (AMD EPYC, Intel Xeon).", "a search for a fragment's poses with the learned potential PET-MAD (109 atoms): 1,769 s on 16 vCPUs (AMD EPYC).", "a search for a step's saddles with the learned potential PET-MAD, 2 runs (109 to 121 atoms): 1,468 to 1,980 s each on 16 vCPUs (AMD EPYC, Intel Xeon).", "a search for a fragment's poses among spectators with the learned potential PET-MAD (121 atoms): 1,286 s on 16 vCPUs (AMD EPYC).", "rev-vdW-DF2 search for a saddle and its ends in our DFT code, with the learned potential PET-MAD choosing the steps (121 atoms): 2,055 s on 16 vCPUs (Intel Xeon).", "r²SCAN+rVV10 single point on a slab in our DFT code, with a search for lower electronic states, 2 runs (108 to 121 atoms): 189 to 386 s each on 16 vCPUs (AMD EPYC, Intel Xeon).", "optB88-vdW single point on a slab in our DFT code, with a search for lower electronic states, 2 runs (108 to 121 atoms): 28 to 295 s each on 16 vCPUs (AMD EPYC, Intel Xeon).", "RPBE single point on a slab in our DFT code, with a search for lower electronic states, 2 runs (108 to 121 atoms): 33 to 47 s each on 16 vCPUs (AMD EPYC).", "rev-vdW-DF2 force constants of an adsorbate by finite differences in our DFT code, 3 runs (121 atoms): 922 to 2,156 s each on 16 vCPUs (Intel Xeon)."]}